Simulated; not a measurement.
{"formula": "Ba2Y(CO3)2F3", "space_group": "Pbcn", "property": "point defect", "of": {"defect": "Cl on O's site", "site": ["O", "8d", 0.0894, 0.4797, 0.8862]}, "method": {"name": "HSE06 supercell at one k-point, with the atoms held where r²SCAN left them after a search in PBEsol, and corrected for its size", "program": "VASP 6.6.1, with our DFT code for the band gap and the permittivities, and pydefect 0.10.1 for the correction", "known_error": "Twenty donors' levels were 0.13 eV from measured ones on average, but the eight deeper than 0.1 eV were 0.3 off and the worst 1.2."}, "notes": ["The study in r²SCAN has these doubts. A charge more negative than −1 would be unusual for this defect, and isn't counted. Its last electrons may be trapped on the host's atoms beside it. Whether a charge more negative than −1 is stable isn't known, since that turns on an energy that this method can't give. The hybrid ran only on its structures, so a level beside a charge of −2 isn't settled here either.", "Only the nearest neighbours are listed, so longer bonds may be left out.", "The remaining notes are on the crystal's structure and ground state.", "The gap in r²SCAN is typically 20 to 30% too narrow, by our tests."], "caution": "Some of these results are doubtful; see the notes after them.", "structure": {"cell": {"a": 9.467, "b": 6.96, "c": 11.805}, "sites": [["Ba", "8d", 0.1203, 0.2382, 0.0711], ["Y", "4c", 0, 0.7726, 0.25], ["C", "8d", 0.1943, 0.4795, 0.3204], ["O", "8d", 0.0894, 0.4797, 0.8862], ["O", "8d", 0.1876, 0.4562, 0.7176], ["O", "8d", 0.202, 0.1197, 0.8552], ["F", "4c", 0, 0.1003, 0.25], ["F", "8d", 0.0941, 0.1504, 0.578]], "relaxed_in": "r²SCAN", "starting_structure": "a measured one from the Crystallography Open Database"}, "values": {"host_band_gap_eV": 7.36, "stable_charges": [1, -1], "further_charges_may_be_stable": true, "transition_levels": [{"charges": "+1/-1", "above_valence_band_eV": 4.11, "below_conduction_band_eV": 3.25}]}, "ground_state": {"method": "r²SCAN", "program": "our DFT code", "energy_above_hull_meV_per_atom": 0, "magnetic_order": "none"}, "notes_on_the_results": {"notes": ["Charges from +1 to −3 were calculated, in a supercell of 112 atoms whose images lie 11.7 Å apart. There, at one mean-value k-point, away from Γ, VASP relaxed 20 defect structures with PBEsol, and then, with r²SCAN, the best at each charge that the defect held. A relaxation stops, often at its first step in the second functional, once it is predicted to gain under 4 meV more in the first or 8 meV in the second, and that gain is counted. One that runs out of steps may have up to 50 meV left. The size correction (after Kumagai and Oba) uses a static permittivity of 7.8 to 9.8 by axis. Of three sites it is on the one that is lowest at a charge of +1, by 0.15 and 0.29 eV in PBEsol. Its other charges were started only there, and on another site its levels may differ.", "VASP then ran HSE06 on five of the defect's structures and on the perfect cell, with the atoms held. Those are the states that were stable in r²SCAN or might become so, and the hybrid hasn't tested any other charge. The valence-band top is the perfect cell's highest level, moved by r²SCAN's step from its k-point to the true top, and the gap of 7.4 eV is HSE06's by our DFT code.", "As the Fermi level rises through the gap, the defect's charge seems to go from +1 to −1, then −2, then −3. (+1/−1) lies 4.11 eV above the valence-band top and 3.25 eV below the conduction-band bottom. It takes more than one electron at once (negative U), and there the charge 0 lies 0.15 eV higher. (−1/−2) isn't settled, and came out 6.52 eV above the valence-band top and 0.85 eV below the conduction-band bottom. (−2/−3) isn't settled, and came out 7.32 eV above the valence-band top and 0.05 eV below the conduction-band bottom.", "Counting from the valence-band top, the study from r²SCAN's energies, in the same gap, has (+1/−1) at 3.99 eV; (−1/−2) at 6.37 eV; (−2/−3) at 7.11 eV. Not all of that study's levels are settled.", "At a charge of +1, it has 1 C at 1.80 Å, where O had 1 C at 1.29 Å, and lies 0.5 Å off the site. At a charge of −1, it has 1 C at 2.72 Å, 5 O at 2.79 to 3.30 Å, 3 Ba at 2.84 to 3.43 Å, 1 Y at 2.96 Å and 2 F at 3.00 to 3.18 Å, where O had 1 C at 1.29 Å, 4 O at 2.20 to 2.90 Å, 1 Y at 2.53 Å, 2 Ba at 2.77 to 2.84 Å and 1 F at 2.91 Å, and lies 0.5 Å off the site, and one C atom has moved 1.2 Å away from the defect's site. At a charge of −2, with one unpaired electron and 52% of the atoms' spin on one C, it has 1 C at 2.75 Å, 5 O at 2.82 to 3.29 Å, 3 Ba at 2.85 to 3.34 Å, 1 Y at 2.91 Å and 2 F at 3.02 to 3.16 Å, where O had 1 C at 1.29 Å, 4 O at 2.20 to 2.90 Å, 1 Y at 2.53 Å, 2 Ba at 2.77 to 2.84 Å and 1 F at 2.91 Å, and lies 0.5 Å off the site, and one C atom has moved 1.2 Å away from the defect's site. At a charge of −3, it has 1 C at 2.62 Å, 2 F at 2.71 to 3.04 Å, 3 O at 2.80 to 3.10 Å and 3 Ba at 2.81 to 3.15 Å, where O had 1 C at 1.29 Å, 3 O at 2.20 to 3.19 Å and 2 Ba at 2.77 to 2.84 Å, and lies 1.2 Å off the site, and one C atom has moved 1.2 Å off its site.", "That near the conduction-band bottom, and at so high a charge, (−2/−3) may not lie in the gap at all, given the error of the correction for the cell's size.", "HSE06 often makes so wide a gap too narrow, by a few tenths of an eV or, in the widest, by over 2 eV, so levels may lie further from one edge or both than is given, and one just inside the true gap may be missed."]}, "run_times": {"this_property": ["Our DFT code, r²SCAN single point (56 atoms, 12 k-points): 17 s on 4 vCPUs (AMD EPYC 9R45).", "Our DFT code, HSE06 single point with band energies (56 atoms, 8 k-points, bands at 5 k-points): 6.5 min on 32 vCPUs (AMD EPYC).", "Our DFT code, r²SCAN single point with band energies (56 atoms, 45 k-points, bands at 4 k-points): 25 s on 16 vCPUs (AMD EPYC).", "Our DFT code, r²SCAN DFPT Γ-point phonons, permittivity and Born charges with their ground state (56 atoms, 12 k-points, further k-points of its own for the field's response): 4.3 min on 16 vCPUs (AMD EPYC).", "pydefect, finite-size charge corrections, 29 runs: 2 to 4 s each on 4 vCPUs (AMD EPYC), summing to 85 s.", "Its runs, timed or not, include those on the perfect crystal, and the semilocal search for the defect's structures."]}}